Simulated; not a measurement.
{"formula": "LiUSn2S5", "space_group": "Cmc2_1", "property": "band gap", "method": {"name": "HSE06, without phonons or spin–orbit coupling", "program": "dft", "known_error": "We have no test on such magnets, and in our tests on four magnetic dioxides of actinides HSE06 missed the measured gap by 0.3 eV on average."}, "notes": ["Whether the gap is direct is judged in the zone of the magnetic cell, which is twice as large as the crystal's primitive cell and folds its bands.", "HSE06 with spin–orbit coupling isn't set up here for magnets.", "Spin–orbit coupling, which is left out, splits a partly filled f shell, and may change this gap markedly.", "The remaining notes are on the crystal's structure and ground state.", "A partly filled 5f shell has several states in r²SCAN, and a calculation can end in one that is up to 0.1 eV per atom above the lowest, with another gap and another ranking of the magnetic orders.", "The ground state's moments on uranium are the spins alone, without the orbital moments that spin–orbit coupling brings. The real moments on uranium, and their order, may be quite different, or they may vanish.", "r²SCAN puts the filled 5f levels of uranium too high and the empty ones too low, so the real gap may be much wider than r²SCAN's.", "The ground state's band edges weren't searched for again with spin–orbit coupling, so its gap with that may be too wide. The ground state's two gaps alone don't show whether spin–orbit coupling has inverted the bands.", "r²SCAN+rVV10 can choose the wrong magnetic order, or give one to a crystal that really has none."], "structure": {"cell": {"a": 3.973, "b": 17.21, "c": 12.738}, "sites": [["Li", "4a", 0, 0.0546, 0], ["U", "4a", 0, 0.2848, 0.4298], ["Sn", "4a", 0, 0.3952, 0.8073], ["Sn", "4a", 0, 0.4057, 0.1795], ["S", "4a", 0, 0.0044, 0.175], ["S", "4a", 0, 0.1322, 0.4459], ["S", "4a", 0, 0.1978, 0.0595], ["S", "4a", 0, 0.2353, 0.7932], ["S", "4a", 0, 0.4334, 0.3916]], "relaxed_in": "r²SCAN+rVV10", "starting_structure": "a calculated one from the Alexandria database"}, "values": {"band_gap_eV": 0.83, "gap_type": "indirect", "least_direct_gap_eV": 0.89, "band_gap_with_spin_orbit_eV": null}, "ground_state": {"method": "r²SCAN+rVV10", "program": "dft", "energy_above_hull_meV_per_atom": 81, "band_gap_eV": 0.17, "band_gap_with_spin_orbit_eV": 0.09, "magnetic_order": "antiferromagnetic"}, "run_times": {"this_property": ["HSE06 single point with band energies, 3 runs (36 atoms, 8 k-points, spin-polarised): from 23 min to 28 min (both of those: bands at 4 k-points) on 32 vCPUs (Intel Xeon), summing to 76 min.", "PBEsol+U single point, 2 runs (36 atoms, 4 k-points, spin-polarised): 79 to 86 s each on 4 vCPUs (Intel Xeon).", "PBEsol+U search for the lowest filling of the orbitals (36 atoms, 4 k-points, spin-polarised, light settings): 6.1 min on 4 vCPUs (Intel Xeon).", "Together these used 41 vCPU-hours."]}}